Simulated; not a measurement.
{"formula": "Ni3C", "space_group": "P6_322", "property": "optical response and colour of a metal", "method": {"name": "r²SCAN", "program": "dft", "known_error": "In our tests on 21 metals, its reflectance near 633 nm missed the measured one by 4 percentage points in the median, but by 19 to 28 in copper, TiN and AuAl₂, and in an earlier test by 38 in VN."}, "notes": ["The spectrum is that of independent particles, without local fields or spin–orbit coupling. The free electrons' damping isn't calculated, but taken as 0.1 eV. The transitions between bands are smeared by 0.1 eV, and their lifetimes, which would smooth peaks and dips, are left out.", "A reflectance is a flat surface's at normal incidence, and the colour is that of its mirror reflection in daylight. They and ε are means over polarisations. The film is free-standing and has that mean ε, and the sunlight is AM1.5G. The sphere is far smaller than the wavelength, and a value for a range is a mean over photon energy. The dip is the lowest clear local minimum from 390 to 750 nm, and its place is only rough.", "The lowest plasmon is taken as the first energy at which ε₁ rises through zero with an ε₂ under 2, or under 5 if that zero is sharp. The strongest peak of energy loss can lie far higher. Over 8 eV ε₁ often grazes zero, so the plasmon can be many eV wide, and another zero could have counted. Its energy hasn't been tested against measurement."], "values": {"unscreened_plasma_energy_of_free_electrons_eV": 4.33, "least_unscreened_plasma_energy_over_polarisations_eV": 3.95, "polarisation_of_plasmon_and_onset": "along c", "lowest_plasmon_eV": 10.32, "interband_onset_eV": null, "reflectance_percent": {"450 nm": 45, "550 nm": 43, "633 nm": 46, "650 nm": 48}, "permittivity_at_633_nm": {"ε1": 0.3, "ε2": 12}, "dip_in_reflectance": {"wavelength_nm": 550, "reflectance_percent": 43}, "interband_ε2": {"0.5 eV": 78, "0.75 eV": 39, "1 eV": 31, "1.25 eV": 26, "1.5 eV": 18, "2 eV": 12, "3 eV": 14, "5 eV": 7.7}, "colour_CIELAB": {"L*": 72, "a*": 1, "b*": 0, "C*": 1}, "sunlight_absorbed_by_an_opaque_piece_percent": 43, "daylight_through_a_10_nm_film_percent": 33, "width_of_hyperbolic_range_eV": 0.0, "absorption_of_a_small_sphere_in_water_um2_per_um3": {"400 to 700 nm": 17, "700 to 1350 nm": 6.5}, "mean_interband_ε2_from_800_to_2500_nm": 35}, "structure": {"cell": {"a": 4.538, "c": 4.285}, "sites": [["Ni", "6g", 0.324, 0, 0], ["C", "2c", "1/3", "2/3", 0.25]], "relaxed_in": "r²SCAN", "starting_structure": "a guess, made by putting other elements into another crystal's structure, and relaxing or resizing it with learned potentials"}, "ground_state": {"method": "r²SCAN", "program": "dft", "energy_above_hull_meV_per_atom": 78, "magnetic_order": "none"}, "notes_on_the_results": {"notes": ["The free electrons' plasma energy is 4.33 eV (4.0 across c and 5.0 along c). The plasmon is given for light polarised along c, where the crystal conducts best. That polarisation's ε₁ first rises through zero at 2.08 eV, but with an ε₂ of 11 that is too damped to count as a plasmon. The lowest zero that is sharp, or has little loss, is the plasmon at 10.32 eV.", "For light polarised along c, the ε₂ of the transitions between bands is already over 1 at 0.3 eV, the lowest energy that is looked at, so no onset is given. A clear window, in which it stays under 1 just above the plasmon, is looked for only where the plasmon lies under 5 eV.", "At 633 nm, by axis, ε is 1.6 + 13i across c and −2.2 + 11i along c. Depending on the polarisation, it reflects 45% across c and 48% along c, a contrast of 3 points.", "The absorption of a small sphere of it in water has no strong, clear peak between 0.5 and 5 eV, but rises to 60 μm² per μm³ by 5 eV. The sphere's plasmon needs ε₁ near −3.5 and a small ε₂.", "From 6.75 eV to 7.50 eV, ε₁ is negative for one polarisation and positive for another, and that is the widest of several such stretches. But to count as hyperbolic it has to be larger in size than ε₂ in both, and no such range is 0.05 eV wide. Within that stretch it comes nearest at 7.04 eV, where ε is 0.35 + 4.3i across c and −0.69 + 4.7i along c."]}, "run_times": {"this_property": ["r²SCAN single point with independent-particle optics (8 atoms, 10×10×10 k-mesh, 57 empty bands): 20 min on 4 vCPUs (AMD EPYC)."]}}